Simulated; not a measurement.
{"formula": "La2Zn17", "space_group": "R-3m", "property": "surface energy and work function", "of": {"face": "(0 1 -1 2)", "termination": "half a plane of Zn, with La at 0.88 Å beneath it as cut"}, "method": {"name": "r²SCAN on a slab", "program": "dft", "known_error": "In our r²SCAN tests, work functions were 0.2 eV too low on average and up to 0.7 (37 faces of 16 crystals), and five elements' mean surface energies within 21% of measurement; compounds' are untested."}, "notes": ["The surface stress is rough: in our test on one face of a metal, it went from 0.8 to 1.9 N/m with the mesh and the thickness.", "The cut leaves half of one plane on each side, and a face that ends in a whole plane can have very different values.", "The cut breaks 32.6 Zn–Zn (2.58 to 2.85 Å) and 22.8 La–Zn (3.15 to 3.44 Å) bonds per nm², for the two new faces together.", "The slab is bare and stoichiometric. A learned potential (PET-OMat) chose its cut and starting positions, from which r²SCAN relaxed it. A reconstruction may have been missed, and no other thickness was tried."], "values": {"surface_energy_J_per_m2": 1.29, "work_function_eV": 3.8, "tensile_surface_stress_averaged_over_directions_N_per_m": 1.0, "outer_atoms_move_out_from_slab_middle_A": {"Zn": -0.17}}, "structure": {"cell": {"a": 9.018, "c": 13.173}, "sites": [["La", "6c", 0, 0, 0.3369], ["Zn", "6c", 0, 0, 0.0978], ["Zn", "9d", 0.5, 0, 0.5], ["Zn", "18f", 0.2886, 0, 0], ["Zn", "18h", 0.1642, 0.8358, 0.4886]], "relaxed_in": "r²SCAN", "starting_structure": "a measured one from the Crystallography Open Database", "slab": {"atoms": 57, "thickness_A": 15.1, "surface_cell": {"a": 6.81, "b": 9.02, "gamma": 90.0}}}, "ground_state": {"method": "r²SCAN", "program": "dft", "energy_above_hull_meV_per_atom": 0, "magnetic_order": "none"}, "notes_on_the_results": {"notes": ["Another cut of this face gives 1.26 J/m², as the mean of its two sides."]}, "run_times": {"this_property": ["The learned potential PET-OMat, first guess at the structure, which DFT may not use (19 atoms): 10 s on 4 vCPUs (AMD EPYC).", "The learned potential PET-OMat, screening and relaxations of candidate slabs, 4 runs (at most 112 atoms): from 48 s (1 face) to 4.6 min (12 faces) on 16 vCPUs (AMD EPYC), summing to 8.4 min.", "r²SCAN relaxation in a fixed cell, 6 runs (cell with vacuum): from 67 s (38 atoms, 36 k-points, 5 steps) to 3.4 min (57 atoms, 24 k-points, 7 steps) on 16 vCPUs (AMD EPYC), summing to 13 min.", "r²SCAN single point, 10 runs: from 40 s (19 atoms, 640 k-points) to 3.0 min (57 atoms, 48 k-points, cell with vacuum) on 16 vCPUs, summing to 17 min.", "Together these used 10 vCPU-hours.", "These runs were for 6 cuts of its faces together."]}}